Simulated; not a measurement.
{"formula": "PtTe", "space_group": "R-3m", "property": "sound speeds, the Debye temperature, and rough estimates of the thermal conductivity", "method": {"name": "Christoffel's equation for sound, starting from the crystal as relaxed in RPBE", "program": "dft", "run_in": "RPBE", "by_quantity": ["Debye temperature, longitudinal speed of sound, transverse speed of sound: RPBE, from the elastic constants"], "in_general": "The elastic constants, from strained cells in the ground state's own method, give the speeds and the Debye temperature. Cahill's model gives the conductivity of a glass, and Slack's formula a rough one for the crystal, with no scattering calculated and the anharmonicity guessed from Poisson's ratio. In our test on 51 measured crystals, with r²SCAN's elastic constants, Slack's was typically off by a factor of 2.6, either way. The ground state's own program gives the stresses. Our own scripts fit the elastic constants to them, and apply the published formulas.", "caveats": ["RPBE has no long-range dispersion forces, so any speed that rests on contacts between neutral layers, chains or molecules is unsure."]}, "notes": ["RPBE has no long-range dispersion forces, so any speed that rests on contacts between neutral layers, chains or molecules is unsure."], "caution": "Some of these results are doubtful; see the notes after them.", "structure": {"cell": {"a": 4.041, "c": 21.404}, "sites": [["Pt", "6c", 0, 0, 0.1316], ["Te", "6c", 0, 0, 0.4073]], "relaxed_in": "RPBE", "starting_structure": "a measured one from the Crystallography Open Database"}, "values": {"longitudinal_sound_speed_of_a_polycrystal_in_km/s": 2.23, "shear_sound_speed_of_a_polycrystal_in_km/s": 1.22, "Debye_mean_of_the_sound_speeds_in_km/s": 1.26, "highest_sound_speed_in_any_direction_in_km/s": 3.07, "lowest_sound_speed_in_any_direction_in_km/s": 0.91, "acoustic_impedance_of_a_polycrystal_in_MRayl": 23.7, "Debye_temperature_from_the_elastic_constants_in_K": 128, "least_lattice_thermal_conductivity_at_300_K_by_Cahill's_model_in_W/(m_K)": 0.3, "lattice_thermal_conductivity_at_300_K_by_Slack's_formula_in_W/(m_K)": null}, "notes_on_the_results": {"notes": ["Sound, from the elastic constants by the DFT code's RPBE: in a polycrystal 2.23 km/s lengthwise and 1.22 in shear, from a bulk modulus of 31.8 GPa, a shear modulus of 15.8 GPa and a density of 10.62 g/cm³. Its acoustic impedance is 23.7 MRayl.", "The three waves' speeds in km/s are 3.06, 1.59 and 0.91 along a; 1.46, 0.96 and 0.96 along c. Over all directions they range from 0.91 to 3.07.", "Debye temperature: 128 K, from a mean speed of 1.26 km/s, which is over the single crystal's directions and weights the slowest waves most.", "Cahill's model gives 0.30 W/(m K) at 300 K for the conductivity that its lattice would have as a glass, which is roughly the least that it could have.", "In RPBE it is a metal, whose electrons carry and scatter heat, so Slack's estimate is left out.", "A strain moves atoms by up to 0.07 Å, so a constant may depend on the strain's size."]}, "run_times": {"this_calculation": ["RPBE relaxation in a fixed cell for the elastic constants, 5 runs (4 atoms, 18×18×18 k-mesh): from 15 s (3 steps) to 80 s (5 steps) on 16 vCPUs (AMD EPYC), summing to 4.7 min.", "RPBE single point for the elastic constants (4 atoms, 18×18×18 k-mesh): 22 s on 4 vCPUs (AMD EPYC).", "Together these used 77 vCPU-minutes."]}}